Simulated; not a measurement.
{"formula": "Mn3PdS6", "space_group": "R-3", "property": "electric field gradients and quadrupole couplings", "method": {"name": "r²SCAN", "program": "dft", "known_error": "In our tests on 74 crystals, none a known magnet or with a U, 83 quadrupole couplings lay typically 10% from the measured ones, but small ones can be far off, and in four salts with nearly degenerate d orbitals Fe's Mössbauer splittings were mostly 1.6 to 3 times too large."}, "notes": ["The gradients are for atoms at rest. Vzz is the tensor's principal value of largest size. A coupling is the size of eQVzz/h, for the isotope's tabulated quadrupole moment Q (Stone, IAEA, INDC(NDS)-0833, 2021). A site's number counts its element's sites in the structure's order.", "The gradients are those of the magnetic state, whose order, uneven filling of the orbitals or slight distortion can give a site a gradient or an asymmetry that the structure's symmetry forbids. Where it makes a site's atoms differ, the largest is given. An NQR line leaves out the hyperfine field of that order, which would split it.", "The remaining notes are on the crystal's structure and ground state.", "Without a U, r²SCAN can turn an insulating sulfide or selenide with moments into a metal, as r²SCAN did GaV₄S₈ in our tests, though most such metals had no gap in HSE06 either.", "r²SCAN can give a metal moments that are too large, or that the real one lacks, and can choose the wrong order."], "caution": "Some of these results are doubtful; see the notes after them.", "structure": {"cell": {"a": 5.977, "c": 17.422}, "sites": [["Mn", "3a", 0, 0, 0], ["Mn", "6c", 0, 0, 0.3292], ["Pd", "3b", 0, 0, 0.5], ["S", "18f", -0.0064, 0.3351, 0.7427]], "relaxed_in": "r²SCAN", "starting_structure": "a calculated one from the Alexandria database"}, "values": {"sites": {"Mn1": {"Vzz_1e21_V_per_m2": 0.36, "asymmetry": 0.0, "Vzz_axis": "along c", "isotope": "55Mn", "quadrupole_coupling_size_MHz": 2.86, "highest_NQR_line_MHz": 0.859}, "Mn2": {"Vzz_1e21_V_per_m2": 0.53, "asymmetry": 0.0, "Vzz_axis": "along c", "isotope": "55Mn", "quadrupole_coupling_size_MHz": 4.24, "highest_NQR_line_MHz": 1.27}, "Pd": {"Vzz_1e21_V_per_m2": null}, "S": {"Vzz_1e21_V_per_m2": 5.7, "asymmetry": 0.09, "isotope": "33S", "quadrupole_coupling_size_MHz": 9.57, "highest_NQR_line_MHz": 4.79}}}, "ground_state": {"method": "r²SCAN", "program": "dft", "energy_above_hull_meV_per_atom": 57, "magnetic_order": "antiferromagnetic"}, "notes_on_the_results": {"notes": ["In 10²¹ V/m², Vzz comes out as −0.46 (asymmetry 0.00) at Pd. That isn't given as a value, since it's what is left of large parts that cancel, on which our codes have disagreed.", "By Löwdin's projections, Mn1's d orbitals hold 5.38 electrons, and dxy + dx²−y² − (dxz + dyz)/2 − dz² is +0.02, with z along the axis of Vzz; Mn2's d orbitals hold 5.39 electrons, and dxy + dx²−y² − (dxz + dyz)/2 − dz² is 0.00, with z along the axis of Vzz. These counts move charge from anions to cations, so they compare only between sites with like neighbours, and to about 0.03 electron. A positive imbalance makes Vzz more positive, but uneven p orbitals, which aren't counted, often outweigh it.", "At S, a coarser mesh of k-points may change the gradient by up to a quarter, or by 0.04 × 10²¹ V/m² where it is small."]}, "run_times": {"this_property": ["r²SCAN single point with electric field gradients, 2 runs (20 atoms, spin-polarised): 78 s (324 k-points) and 95 s (578 k-points) on 16 vCPUs (AMD EPYC).", "r²SCAN single point (20 atoms, 324 k-points, spin-polarised): 72 s on 16 vCPUs (AMD EPYC).", "Together these used 65 vCPU-minutes."]}}